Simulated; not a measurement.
{"title": "A matched pair for the selective deposition of Ru: Ru(tmm)(CO)₃, with AcOH as the inhibitor, on Ru(0001) and on TiO₂", "precursor": "Ru(tmm)(CO)₃ [tricarbonyl(trimethylenemethane)ruthenium]", "inhibitor": "AcOH [acetic acid]", "co-reactant": "H₂ [hydrogen]", "series": ["Selective deposition: each precursor, after AcOH [acetic acid], on two surfaces. The first is bare Ru(0001), and the second is amorphous TiO₂ with 4.1 OH per nm²", "Selective deposition: Ru(tmm)(CO)₃ [tricarbonyl(trimethylenemethane)ruthenium], after each inhibitor, on two surfaces. The first is bare Ru(0001), and the second is amorphous TiO₂ with 4.1 OH per nm²", "Selective deposition: Ru(tmm)(CO)₃ [tricarbonyl(trimethylenemethane)ruthenium], after AcOH [acetic acid], on two surfaces. The first is bare Ru(0001), and the second is each member in turn"], "method": "Plane-wave PAW DFT, on periodic slabs. Learned potentials quenched any glass and proposed the poses and paths, and r²SCAN+rVV10 refined the lowest, so it gives the structures, bond lengths and charges. The other functionals' energies are single points on those structures, with hybrids only where the slab has a gap. A lower pose or path may exist, and only a few sorts of first reaction were searched. On a layer those were up to three sorts at what is left of the surface, and one attack on the inhibitor.", "known_errors": "Such calculations failed our test of whether they predict a measured selectivity. A kinetic rule, which we fixed beforehand, turned their energies into a call of growth on one surface, on the other, or with no selectivity. It was right for 22 of 50 published cases (44%), where always saying “no selectivity” is right for 25. Of the 25 selective cases it got 6 and had 3 backwards, and it called 9 of the other 25 selective. Where all the functionals agreed it was right for 19 of 38. On 24 further cases it got 11, as does that same guess. This tests the slabs, the energies and that rule together, and says nothing of any one energy's accuracy. The simpler comparisons of rates that are given here weren't tested themselves, and neither they nor the methods' agreement should be read as a forecast of whether or where a film grows. Each surface is one small, ideal patch, which is taken to stay as it is. A rate is that of the most reactive site that was found, however scarce, so a face with few such sites can seem as reactive as one with many. Steps, grain boundaries, dirt, later reactions, the precursor's decomposition in the gas and the growth of nuclei are left out, so a ratio of first steps' rates isn't a film's selectivity. This method's transition states missed our check against measurements: r²SCAN+rVV10 put 18 of 19, mostly of small molecules on silicon and metals, lower against the gas than experiments do, and was off by 0.38 eV on average (76% of their mean size, or 3.7 decades in a rate at 250 °C), and rev-vdW-DF2 by 0.30 eV (59%). A second check judged r²SCAN+rVV10's mean errors by pass marks that we fixed beforehand. Its measurements are mostly of small molecules, and its desorptions mostly of weakly bound ones, near 200 K. The 55 free-energy barriers to desorption from metals were 22% off, mostly too high, which passes, but is no better than guessing one value for all (rev-vdW-DF2 was 30% off, mostly too low, and misses). Without Au and Ag r²SCAN+rVV10's error is 32%, which would miss. The 31 on bare oxides and graphite were 18% off, which passes (rev-vdW-DF2 was 29% off, and misses). The 20 prefactors of desorption were 1.5 decades off, mostly too high, which only just passes, but is no better than guessing one value for all. The 16 free-energy barriers to a first reaction on metals were 26% off, mostly too low, which misses (rev-vdW-DF2 was 26% off, mostly too low, and misses). The 14 free-energy barriers to a layer's decomposition on metals were 51% off, mostly too high, which misses, and is no better than guessing one value for all (rev-vdW-DF2 was 50% off, and misses). The worst was four times too high, in a perfect layer that left its fragments no free site, and 3 more layers gave no value. The 10 chances that a precursor reacts at a collision were 4.2 decades off, too high in 8, which misses, and is no better than guessing one value for all (rev-vdW-DF2 was 4.0 decades off, too high in 8, and misses). About half of those references are our estimates from the dose that saturates a face, whereas the calculation is for its best site. The 12 chances that H₂ or CH₄ reacts at a collision with a metal were 1.6 decades off, too high in 12, which passes (rev-vdW-DF2 was 1.0 decades off, too high in 10, and passes). The 43 full layers' densities were 27% off, which misses. On metals the outcome was right for 42 of 43 molecules that react on heating, and 18 of 27 that leave whole, which misses. Another 5 of its slowest cases hadn't ended. No rate was checked for a precursor of Mo, Ru or Hf, on a native oxide, or for any precursor on a layer.", "definitions": "Energies are electronic ones, in eV, with no zero-point term. A binding energy, a top and a reaction energy count from the surface and the molecule apart, and are negative where they lie lower. A reaction's top is its highest saddle, or what stands in for one, and its products may lie higher still. Its barrier is that top above the whole molecule's bound state, as it's given. No barrier was searched between that state and the gas or a path's start, so the desorption barrier is taken as the binding's size. A reaction's values are those of the site where its path was followed, and its product may lie lower at another. A table of the fastest reaction's rates takes each method's own fastest at each temperature. But on a layer each reaction's way in from the gas was followed too, and gives the top where it's the harder step. A layer's loss counts from the intact layer, with any co-reactant apart. It's that of one of the better-held molecules, so a weaker one may go sooner, and the last ones later. A method that has no value for it is given r²SCAN+rVV10's in the fates. Those and the uptakes are a freshly dosed layer's, before any co-reactant. A star marks what is bound to the surface, and ·H a molecule or ligand that has taken up a hydrogen.", "rates": {"about": "Rates are by transition-state theory, from each named method's energies on r²SCAN+rVV10's structures, with a value for each temperature. The spread is the range of the methods' logarithms. rev-vdW-DF2 and optB88-vdW are close kin, so their agreement shows little. Gases are ideal, with their translation, rigid rotation, symmetry number and spin. Calculated vibrations are r²SCAN+rVV10's harmonic ones, of the whole molecule and of the surface's light atoms that it engages. A small imaginary one counts as real, and any under 50 cm⁻¹ is raised to that. Estimated vibrations come from a rule of ours, which turns a gas's rigid motions into soft vibrations and is fitted to calculated ones, so their prefactors are only typical ones. On 919 calculated states, most of them outside that fit, it misses the free energy's thermal part by 12% on average (about 13-fold in a rate at 280 °C), and by far more with bulky ligands, so it's shifted to match a like calculated state where there is one. For a bulky precursor that is bonded or reacting on an insulator's layer, that shift instead comes from fits of ours to how tightly its structure is held, made on about 4,000 calculated states. With each face left out in turn, they miss those states' thermal part by 5% on average (about threefold in a rate at 250 °C). They're less sure in the most crowded states, and at a top that is no saddle. On a conductor's layer the same fits are used, and are less sure, since they were made on insulators. They're corrected there by half of their mean miss on the clean face, for that precursor or else for others. Every site is taken to cover 0.2 nm², to match the calculated one, to ignore its neighbours and to trap each molecule that strikes it while it's empty. Desorption follows from that by detailed balance. “At once” marks a constant over kT/h, about 10¹³ s⁻¹, where this theory fails and no spread is given. A reaction's rate is how fast an unreacted site is converted for good, if that were its only reaction. A product can fall back until its by-product leaves, or until a further step uses it up, which is assumed to take a second. Only the time that a site spends unreacted is counted, so a rate can exceed that step's. A layer's group that leaves as a molecule counts as lost only once it's in the gas. An H atom that splits off an arriving molecule on a metal is assumed not to return. The rate includes the wait for a molecule, so it can't exceed the collisions, and methods that all reach that limit may still differ on the barrier. Tunnelling, other conformers and a weakly bound molecule's free gliding are left out, so the spread isn't the whole error. These are single steps on an ideal face, and not rates of growth.", "celsius": [150, 250, 350], "pressures_Pa": {"precursor": 10, "inhibitor": 100, "co-reactant": 100}}, "surfaces": {"Ru(0001)": {"is": "bare Ru(0001)", "work_function_eV": {"r²SCAN+rVV10": 5.15}}, "TiO₂": {"is": "amorphous TiO₂ with 4.1 OH per nm²", "note": "This is one patch of 1.5 nm² of one glass, whose sites differ from each other and from other patches'. It has a hollow about 5 Å deep. In r²SCAN+rVV10 its three water molecules gain 1.35, 1.05 and 0.44 eV in turn, so the last is too weakly bound to stay even in moist air, and the second would probably desorb in a hot, dry reactor.", "slab's_band_edges_from_the_vacuum_eV": {"r²SCAN+rVV10": {"highest_filled": -7.81, "lowest_empty": -4.6}, "HSE06-D3(BJ)": {"highest_filled": -8.55, "lowest_empty": -4.15}}}}, "precursor_on_the_clean_surfaces": {"Ru(0001)": {"cell": "1.01 nm², 64 atoms before the gas, 3×3 k-points and 540 eV", "doubts": ["Some of these results are doubtful; see the notes after them."], "whole_molecule": {"held_by": "10 bonds between its C and the face's Ru, 3 bonds between its Ru and the face's Ru and 1 bond between its O and the face's Ru", "shortest_distances_Å": {"its C to the face's Ru": 2.0, "its Ru to the face's Ru": 2.66, "its O to the face's Ru": 2.19}, "its_most_stretched_bond": "Ru–C, by 61%", "bader_charge_of_the_bound_molecule_e": -1.39, "binding_energy_eV": {"r²SCAN+rVV10": -4.17, "rev-vdW-DF2": -3.54, "optB88-vdW": -3.2, "spread": "0.97 eV (23%)"}, "vibrations": "calculated", "desorption": {"log10_prefactor_per_second_at_250_C": 18.9, "log10_rate_constant_per_second": {"r²SCAN+rVV10": [-32.3, -22.5, -15.8], "rev-vdW-DF2": [-24.7, -16.3, -10.7], "optB88-vdW": [-20.7, -13.1, -8.0], "spread": [11.6, 9.4, 7.8]}}}, "fastest_reaction_by_r²SCAN+rVV10_at_250_C": {"equation": "Ru(tmm)(CO)₃ → C₇H₅O₃Ru* + H*, by C–H scission", "doubts": ["Its top is the highest structure on the lowest way through all that DFT's search calculated, and may be no true saddle.", "Some of these results are doubtful; see the notes after them."], "sort": "scission of one of its C–H bonds", "lengths_at_its_top_Å": {"C–H, parting": 1.57}, "bader_charge_of_the_gas's_atoms_at_its_end_e": -1.74, "barrier_eV": {"r²SCAN+rVV10": 0.26, "rev-vdW-DF2": 0.26, "optB88-vdW": 0.31, "spread": "0.05 eV (19%)"}, "top_eV": {"r²SCAN+rVV10": -3.91, "rev-vdW-DF2": -3.27, "optB88-vdW": -2.89, "spread": "1.02 eV (26%)"}, "reaction_energy_eV": {"r²SCAN+rVV10": -4.55, "rev-vdW-DF2": -3.88, "optB88-vdW": -3.49, "spread": "1.06 eV (23%)"}, "vibrations": "calculated", "log10_prefactor_per_second_at_250_C": 13.1, "notes_on_the_results": {"doubts": ["An approximate top stands in for its transition state, so its rate is rough."]}}, "log10_rate_of_the_fastest_reaction_per_site_per_second": {"r²SCAN+rVV10": [4.2, 4.2, 4.1], "rev-vdW-DF2": [4.2, 4.2, 4.1], "optB88-vdW": [4.2, 4.2, 4.1], "spread": [0.0, 0.0, 0.0]}, "other_reactions": [{"equation": "Ru(tmm)(CO)₃ → Ru(tmm)(CO)₂* + CO*", "doubts": ["Some of these results are doubtful; see the notes after them."], "r²SCAN+rVV10": {"reaction_energy_eV": -4.26}, "notes_on_the_results": {"doubts": ["At 250 °C its product mostly falls back.", "Its top has no imaginary vibration among the atoms that were moved, so it's very flat, or needs more of the face to move.", "Its reaction energy is that of a lower form of the product, to which no way was calculated."]}}], "notes_on_the_results": {"doubts": ["The bound molecule has a bond far longer than in the gas (Ru–C, by 61%), so it's only loosely called whole. Its binding, and the barriers that count from it, are those of a molecule that has already opened or partly come apart."]}}, "TiO₂": {"cell": "1.46 nm², 117 atoms before the gas, 1×1 k-points and 540 eV", "whole_molecule": {"held_by": "1 hydrogen bond between its O and the face's H", "shortest_distances_Å": {"its O to the face's H": 2.29}, "bader_charge_of_the_bound_molecule_e": 0.0, "binding_energy_eV": {"r²SCAN+rVV10": -0.84, "rev-vdW-DF2": -0.67, "optB88-vdW": -0.98, "HSE06-D3(BJ)": -1.03, "ωB97M-V": -0.87, "spread": "0.36 eV (43%)"}, "vibrations": "calculated", "desorption": {"log10_prefactor_per_second_at_250_C": 17.2, "log10_rate_constant_per_second": {"r²SCAN+rVV10": [8.5, 10.2, 11.3], "rev-vdW-DF2": [10.5, 11.8, 12.6], "optB88-vdW": [6.8, 8.8, 10.1], "HSE06-D3(BJ)": [6.3, 8.4, 9.8], "ωB97M-V": [8.1, 9.9, 11.0], "spread": [4.2, 3.4, 2.8]}}}, "fastest_reaction_by_r²SCAN+rVV10_at_250_C": {"equation": "O–H* + Ru(tmm)(CO)₃ → O–Ru(CO)₃(tmm·H)*", "doubts": ["Some of these results are doubtful; see the notes after them."], "sort": "addition of the face's O–H to its tmm ligand and its Ru", "lengths_at_its_top_Å": {"O–H, parting": 0.98, "H–C, forming": 2.0, "Ru–O, forming": 2.68}, "bader_charge_of_the_gas's_atoms_at_its_end_e": 0.75, "barrier_eV": {"r²SCAN+rVV10": 1.13, "rev-vdW-DF2": 1.03, "optB88-vdW": 1.08, "HSE06-D3(BJ)": 1.25, "spread": "0.22 eV (19%)"}, "top_eV": {"r²SCAN+rVV10": 0.29, "rev-vdW-DF2": 0.35, "optB88-vdW": 0.1, "HSE06-D3(BJ)": 0.22, "spread": "0.25 eV (86%)"}, "reaction_energy_eV": {"r²SCAN+rVV10": -1.5, "rev-vdW-DF2": -1.31, "optB88-vdW": -1.67, "HSE06-D3(BJ)": -1.63, "spread": "0.36 eV (24%)"}, "vibrations": "calculated", "log10_prefactor_per_second_at_250_C": 12.4, "notes_on_the_results": {"doubts": ["Its reaction energy is that of a lower form of the product, to which no way was calculated."]}}, "log10_rate_of_the_fastest_reaction_per_site_per_second": {"r²SCAN+rVV10": [-4.9, -4.1, -3.7], "rev-vdW-DF2": [-5.7, -4.8, -4.7], "optB88-vdW": [-2.6, -2.3, -2.2], "HSE06-D3(BJ)": [-4.1, -3.5, -3.1], "spread": [3.1, 2.5, 2.5]}, "other_reactions": [{"equation": "Ru(tmm)(CO)₃ → Ru(tmm)(CO)₂* + CO", "doubts": ["Some of these results are doubtful; see the notes after them."], "r²SCAN+rVV10": {"reaction_energy_with_the_by_product_in_the_gas_eV": 0.86, "the_same_with_the_product_settled_to_a_lower_form_which_the_rates_do_not_use_eV": 0.73}, "notes_on_the_results": {"doubts": ["Another proposed path, which might be lower, came to nothing in DFT."]}}]}}, "inhibitor_on_the_clean_surfaces": {"Ru(0001)": {"cell": "1.01 nm², 64 atoms before the gas, 3×3 k-points and 540 eV", "whole_molecule": {"held_by": "1 bond between its O and the face's Ru", "shortest_distances_Å": {"its O to the face's Ru": 2.15}, "its_most_stretched_bond": "O–H, by 4%", "bader_charge_of_the_bound_molecule_e": -0.04, "binding_energy_eV": {"r²SCAN+rVV10": -1.11, "rev-vdW-DF2": -0.92, "optB88-vdW": -0.95, "spread": "0.19 eV (17%)"}, "vibrations": "calculated", "desorption": {"log10_prefactor_per_second_at_250_C": 16.7, "log10_rate_constant_per_second": {"r²SCAN+rVV10": [4.2, 6.6, 8.2], "rev-vdW-DF2": [6.4, 8.4, 9.7], "optB88-vdW": [6.1, 8.1, 9.5], "spread": [2.2, 1.8, 1.5]}}}, "fastest_reaction_by_r²SCAN+rVV10_at_250_C": {"equation": "AcOH → OAc* + H*, by O–H scission", "doubts": ["Some of these results are doubtful; see the notes after them."], "sort": "scission of its O–H bond", "lengths_at_its_top_Å": {"O–H, parting": 1.25}, "bader_charge_of_the_gas's_atoms_at_its_end_e": -0.89, "barrier_eV": {"r²SCAN+rVV10": 0.39, "rev-vdW-DF2": 0.41, "optB88-vdW": 0.44, "spread": "0.05 eV (13%)"}, "top_eV": {"r²SCAN+rVV10": -0.72, "rev-vdW-DF2": -0.51, "optB88-vdW": -0.51, "spread": "0.21 eV (29%)"}, "reaction_energy_eV": {"r²SCAN+rVV10": -2.26, "rev-vdW-DF2": -1.93, "optB88-vdW": -1.94, "spread": "0.33 eV (15%)"}, "vibrations": "calculated and estimated", "log10_prefactor_per_second_at_250_C": 12.8, "notes_on_the_results": {"doubts": ["Its reaction energy is that of a lower form of the product, to which no way was calculated."]}}, "other_reactions": [{"equation": "AcOH → C₂H₃O₂* + H*, by C–H scission", "doubts": ["Some of these results are doubtful; see the notes after them."], "r²SCAN+rVV10": {"reaction_energy_eV": -1.68}, "notes_on_the_results": {"doubts": ["Its reaction energy is that of a lower form of the product, to which no way was calculated."]}}]}, "TiO₂": {"cell": "1.46 nm², 117 atoms before the gas, 1×1 k-points and 540 eV", "whole_molecule": {"held_by": "1 bond between its O and the face's Ti and 1 hydrogen bond between its H and the face's O", "shortest_distances_Å": {"its O to the face's Ti": 2.16, "its H to the face's O": 1.58}, "its_most_stretched_bond": "O–H, by 5%", "bader_charge_of_the_bound_molecule_e": 0.03, "binding_energy_eV": {"r²SCAN+rVV10": -1.35, "rev-vdW-DF2": -1.17, "optB88-vdW": -1.28, "HSE06-D3(BJ)": -1.32, "ωB97M-V": -1.28, "spread": "0.18 eV (13%)"}, "vibrations": "calculated", "desorption": {"log10_prefactor_per_second_at_250_C": 18.1, "log10_rate_constant_per_second": {"r²SCAN+rVV10": [3.1, 6.0, 7.9], "rev-vdW-DF2": [5.2, 7.7, 9.3], "optB88-vdW": [3.9, 6.6, 8.5], "HSE06-D3(BJ)": [3.5, 6.3, 8.1], "ωB97M-V": [4.0, 6.7, 8.5], "spread": [2.1, 1.7, 1.4]}}}, "fastest_reaction_by_r²SCAN+rVV10_at_250_C": {"equation": "OH* + AcOH → OAc* + H₂O", "sort": "condensation of its O–H with the face's O–H group", "lengths_at_its_top_Å": {"O–H, parting": 1.32, "H–O, forming": 1.12, "Ti–O, forming": 3.07}, "barrier_eV": {"r²SCAN+rVV10": 0.19, "rev-vdW-DF2": 0.23, "optB88-vdW": 0.23, "HSE06-D3(BJ)": 0.27, "ωB97M-V": 0.27, "spread": "0.08 eV (42%)"}, "top_eV": {"r²SCAN+rVV10": -1.16, "rev-vdW-DF2": -0.95, "optB88-vdW": -1.05, "HSE06-D3(BJ)": -1.05, "ωB97M-V": -1.01, "spread": "0.21 eV (18%)"}, "reaction_energy_with_the_by_product_in_the_gas_eV": {"r²SCAN+rVV10": -0.77, "rev-vdW-DF2": -0.63, "optB88-vdW": -0.7, "HSE06-D3(BJ)": -0.72, "ωB97M-V": -0.74, "spread": "0.14 eV (18%)"}, "desorption_barrier_of_the_by_product_eV": {"r²SCAN+rVV10": 0.55, "rev-vdW-DF2": 0.4, "optB88-vdW": 0.46, "HSE06-D3(BJ)": 0.43, "ωB97M-V": 0.48, "spread": "0.15 eV (27%)"}, "vibrations": "calculated", "log10_prefactor_per_second_at_250_C": 12.7}, "other_reactions": [{"equation": "AcOH → OAc* + H*, by O–H scission", "r²SCAN+rVV10": {"reaction_energy_eV": -1.32}, "notes_on_the_results": {"doubts": ["At 250 °C its product mostly falls back."]}}]}}, "inhibitor_layers": {"Ru(0001)": {"form": "a layer of C₂H₃O₂ from AcOH, held by O–Ru bonds (AcOH → C₂H₃O₂* + ½ H₂)", "molecules_in_the_cell": 12, "molecules_per_nm2": 7.6, "height_Å": 4.6, "bonds_to_the_face": {"O–Ru": {"for_each_molecule": 2.0, "mean_Å": 2.08}}, "share_of_the_face_hidden_from_above": 0.99, "widest_opening_from_above_Å": 0.4, "widest_opening_with_one_missing_Å": 2.1, "energy_of_adding_the_first_eV": {"r²SCAN+rVV10": -1.55, "rev-vdW-DF2": -1.35, "optB88-vdW": -1.44, "spread": "0.20 eV (13%)"}, "loss_by_heat": {"equation": "C₂H₃O₂* → C₂H₃O* + O*", "doubts": ["An acid's layer on a metal may also decompose by C–H scission, which wasn't searched, and so may go far sooner than this.", "Some of these results are doubtful; see the notes after them."], "top_eV": {"r²SCAN+rVV10": 2.78, "rev-vdW-DF2": 2.71, "optB88-vdW": 2.79, "spread": "0.08 eV (3%)"}, "reaction_energy_eV": {"r²SCAN+rVV10": 2.07, "rev-vdW-DF2": 2.01, "optB88-vdW": 2.04, "spread": "0.06 eV (3%)"}, "vibrations": "calculated and estimated", "log10_rate_of_crossing_its_top_per_molecule_per_second": {"r²SCAN+rVV10": [-19.1, -12.9, -8.7], "rev-vdW-DF2": [-18.3, -12.3, -8.2], "optB88-vdW": [-19.3, -13.0, -8.8], "spread": [1.0, 0.7, 0.6]}, "notes_on_the_results": {"doubts": ["By r²SCAN+rVV10 at 250 °C its product mostly falls back, so its rate of crossing is an upper limit on its decomposing by this path.", "In C₂H₃O₂* → C₂H₃O* + O* nothing was followed to the gas. Its products lie where the path ended, which may be far above their lowest places. So the molecule may decompose nearly as fast as it crosses that top."]}}, "loss_by_H₂": {"equation": "C₂H₃O₂* + H₂ → AcOH + H*", "doubts": ["Some of these results are doubtful; see the notes after them."], "reaction_energy_with_the_by_product_in_the_gas_eV": {"r²SCAN+rVV10": 1.78, "rev-vdW-DF2": 1.55, "optB88-vdW": 1.76, "spread": "0.23 eV (13%)"}, "vibrations": "calculated", "notes_on_the_results": {"doubts": ["This is of H₂'s binding. The face has rearranged under the bound molecule, in that 1 of its Ru–O bonds parted. The binding includes that, and no barrier to it was searched for."]}}}, "TiO₂": {"form": "a layer of C₂H₃O₂ from AcOH, held by O–Ti bonds, in place of some of the face's OH (AcOH + OH* → C₂H₃O₂* + H₂O)", "molecules_in_the_cell": 6, "molecules_per_nm2": 4.1, "height_Å": 1.9, "bonds_to_the_face": {"O–Ti": {"for_each_molecule": 2.3, "mean_Å": 2.13}, "C–Ti": {"for_each_molecule": 0.3, "mean_Å": 2.53}}, "share_of_the_face_hidden_from_above": 0.7, "widest_opening_from_above_Å": 4.9, "widest_opening_with_one_missing_Å": 6.4, "energy_of_adding_the_first_eV": {"r²SCAN+rVV10": -0.78, "rev-vdW-DF2": -0.64, "optB88-vdW": -0.71, "HSE06-D3(BJ)": -0.73, "ωB97M-V": -0.76, "spread": "0.14 eV (18%)"}, "loss_by_H₂": {"equation": "C₂H₃O₂* + H₂ → AcOH + H*", "doubts": ["Some of these results are doubtful; see the notes after them."], "note": "In r²SCAN+rVV10 its top is crossed far faster than this, and the rate is set by the escape of what leaves.", "reaction_energy_with_the_by_product_adsorbed_eV": {"r²SCAN+rVV10": 1.14, "rev-vdW-DF2": 1.11, "optB88-vdW": 1.17, "HSE06-D3(BJ)": 0.91, "ωB97M-V": 1.09, "spread": "0.26 eV (23%)"}, "reaction_energy_with_the_by_product_in_the_gas_eV": {"r²SCAN+rVV10": 2.29, "rev-vdW-DF2": 2.18, "optB88-vdW": 2.38, "HSE06-D3(BJ)": 2.08, "ωB97M-V": 2.12, "spread": "0.30 eV (13%)"}, "vibrations": "calculated", "notes_on_the_results": {"doubts": ["A stretch of its way has no located saddle, and a higher one may lie there.", "The layer is crowded, in that its weakest molecule gains 0.6 eV less than a lone one in r²SCAN+rVV10. Any one molecule's loss can relieve that, so a fast loss may only thin the layer."]}}}}, "precursor_on_a_full_layer": {"Ru(0001)": {"cell": "1.57 nm², with 184 atoms in the slab and its layer, 2×2 k-points and a cutoff of 540 eV", "whole_molecule": {"held_by": "no bond or hydrogen bond, going by distances", "shortest_distances_Å": {"its O to an inhibitor's H": 2.69}, "height_of_its_Ru_above_the_undisturbed_layer's_highest_heavy_atom_Å": 4.0, "bader_charge_of_the_bound_molecule_e": -0.01, "binding_energy_eV": {"r²SCAN+rVV10": -0.39, "rev-vdW-DF2": -0.3, "optB88-vdW": -0.48, "spread": "0.18 eV (46%)"}, "vibrations": "estimated", "desorption": {"log10_rate_constant_per_second": {"r²SCAN+rVV10": ["at once", "at once", "at once"], "rev-vdW-DF2": ["at once", "at once", "at once"], "optB88-vdW": ["at once", "at once", "at once"]}}}, "fastest_reaction_by_r²SCAN+rVV10_at_250_C": {"equation": "[C₂H₃O₂]* + Ru(tmm)(CO)₃ → [C₂H₃O₂]Ru(tmm)(CO)₂* + CO, where the inhibitor's group is in square brackets", "doubts": ["Some of these results are doubtful; see the notes after them."], "sort": "an attack at a lone pair of the inhibitor's O", "lengths_at_its_top_Å": {"Ru–C, parting": 2.69, "Ru–O, forming": 2.68}, "barrier_eV": {"r²SCAN+rVV10": 2.38, "rev-vdW-DF2": 2.35, "optB88-vdW": 2.26, "spread": "0.12 eV (5%)"}, "reaction_energy_with_the_by_product_in_the_gas_eV": {"r²SCAN+rVV10": 1.54, "rev-vdW-DF2": 1.6, "optB88-vdW": 1.37, "spread": "0.23 eV (15%)"}, "desorption_barrier_of_the_by_product_eV": {"r²SCAN+rVV10": 0.13, "rev-vdW-DF2": 0.12, "optB88-vdW": 0.18, "spread": "0.06 eV (46%)"}, "vibrations": "estimated", "log10_prefactor_per_second_at_250_C": 12.8, "notes_on_the_results": {"doubts": ["Its saddle wasn't followed down to the reactants and the products."]}}, "log10_rate_of_the_fastest_reaction_per_site_per_second": {"r²SCAN+rVV10": [-24.2, -19.8, -16.7], "rev-vdW-DF2": [-24.9, -20.3, -17.2], "optB88-vdW": [-21.7, -17.7, -15.0], "spread": [3.2, 2.6, 2.2]}}, "TiO₂": {"cell": "1.46 nm², with 147 atoms in the slab and its layer, 1×1 k-points and a cutoff of 540 eV", "not_searched": ["The layer leaves no site for addition of the face's O–H to its tmm ligand and its Ru."], "whole_molecule": {"held_by": "no bond or hydrogen bond, going by distances", "shortest_distances_Å": {"its O to the face's Ti": 3.41}, "height_of_its_Ru_above_the_undisturbed_layer's_highest_heavy_atom_Å": -0.1, "bader_charge_of_the_bound_molecule_e": 0.0, "binding_energy_eV": {"r²SCAN+rVV10": -0.79, "rev-vdW-DF2": -0.68, "optB88-vdW": -0.98, "HSE06-D3(BJ)": -0.9, "ωB97M-V": -0.85, "spread": "0.30 eV (38%)"}, "vibrations": "estimated", "desorption": {"log10_prefactor_per_second_at_250_C": 17.6, "log10_rate_constant_per_second": {"r²SCAN+rVV10": [9.5, 11.0, 12.1], "rev-vdW-DF2": [10.8, 12.1, 12.9], "optB88-vdW": [7.2, 9.2, 10.5], "HSE06-D3(BJ)": [8.1, 10.0, 11.2], "ωB97M-V": [8.8, 10.5, 11.6], "spread": [3.6, 2.9, 2.4]}}}, "fastest_reaction_by_r²SCAN+rVV10_at_250_C": {"equation": "Ru(tmm)(CO)₃ → Ru(tmm)(CO)₂* + CO", "doubts": ["Some of these results are doubtful; see the notes after them."], "sort": "loss of its CO to the gas", "lengths_at_its_top_Å": {"Ru–C, parting": 2.84, "Ru–O, forming": 2.74}, "barrier_eV": {"r²SCAN+rVV10": 1.94, "rev-vdW-DF2": 1.97, "optB88-vdW": 1.88, "HSE06-D3(BJ)": 1.95, "ωB97M-V": 1.75, "spread": "0.22 eV (11%)"}, "reaction_energy_with_the_by_product_in_the_gas_eV": {"r²SCAN+rVV10": 0.87, "rev-vdW-DF2": 1.0, "optB88-vdW": 0.69, "HSE06-D3(BJ)": 0.81, "ωB97M-V": 0.65, "spread": "0.35 eV (40%)"}, "desorption_barrier_of_the_by_product_eV": {"r²SCAN+rVV10": 0.14, "rev-vdW-DF2": 0.13, "optB88-vdW": 0.2, "HSE06-D3(BJ)": 0.17, "ωB97M-V": 0.16, "spread": "0.07 eV (50%)"}, "vibrations": "estimated", "log10_prefactor_per_second_at_250_C": 13.3, "notes_on_the_results": {"doubts": ["Its saddle wasn't followed down to the reactants and the products."]}}, "log10_rate_of_the_fastest_reaction_per_site_per_second": {"r²SCAN+rVV10": [-14.7, -12.0, -10.1], "rev-vdW-DF2": [-15.4, -12.5, -10.5], "optB88-vdW": [-11.6, -9.4, -7.9], "HSE06-D3(BJ)": [-13.6, -11.1, -9.3], "ωB97M-V": [-11.8, -9.6, -8.1], "spread": [3.8, 3.1, 2.6]}, "other_reactions": [{"equation": "[C₂H₃O₂]* + Ru(tmm)(CO)₃ → [C₂H₃O₂]Ru(tmm)(CO)₂* + CO, where the inhibitor's group is in square brackets", "doubts": ["Some of these results are doubtful; see the notes after them."], "r²SCAN+rVV10": {"reaction_energy_with_the_by_product_in_the_gas_eV": 1.03}, "notes_on_the_results": {"doubts": ["Its saddle wasn't followed down to the reactants and the products."]}}]}}, "precursor_on_a_layer_with_one_molecule_missing": {"Ru(0001)": {"cell": "1.57 nm², with 177 atoms in the slab and its layer, 2×2 k-points and a cutoff of 540 eV", "doubts": ["Some of these results are doubtful; see the notes after them."], "whole_molecule": {"held_by": "no bond or hydrogen bond, going by distances", "shortest_distances_Å": {"its C to an inhibitor's H": 2.66}, "height_of_its_Ru_above_the_undisturbed_layer's_highest_heavy_atom_Å": 2.7, "bader_charge_of_the_bound_molecule_e": -0.02, "binding_energy_eV": {"r²SCAN+rVV10": -0.47, "rev-vdW-DF2": -0.32, "optB88-vdW": -0.59, "spread": "0.27 eV (57%)"}, "vibrations": "estimated", "desorption": {"log10_rate_constant_per_second": {"r²SCAN+rVV10": ["at once", "at once", "at once"], "rev-vdW-DF2": ["at once", "at once", "at once"], "optB88-vdW": [11.9, 13.0, "at once"]}}}, "fastest_reaction_by_r²SCAN+rVV10_at_250_C": {"equation": "Ru(tmm)(CO)₃ → C₇H₅O₃Ru* + H*, by C–H scission", "doubts": ["Some of these results are doubtful; see the notes after them."], "sort": "scission of one of its C–H bonds", "lengths_at_its_top_Å": {"C–H, parting": 1.56}, "barrier_eV": {"r²SCAN+rVV10": 1.99, "rev-vdW-DF2": 2.15, "optB88-vdW": 2.32, "spread": "0.33 eV (17%)"}, "top_eV": {"r²SCAN+rVV10": 1.52, "rev-vdW-DF2": 1.83, "optB88-vdW": 1.74, "spread": "0.31 eV (20%)"}, "vibrations": "estimated", "log10_prefactor_per_second_at_250_C": 11.5, "notes_on_the_results": {"doubts": ["By r²SCAN+rVV10 at 250 °C its H could return within a second, so its rate holds only if that H is carried off."]}}, "log10_rate_of_the_fastest_reaction_per_site_per_second": {"r²SCAN+rVV10": [-18.5, -15.4, -13.2], "rev-vdW-DF2": [-22.2, -18.3, -15.7], "optB88-vdW": [-21.0, -17.2, -14.5], "spread": [3.7, 2.9, 2.5]}, "other_reactions": [{"equation": "[C₂H₃O₂]* + Ru(tmm)(CO)₃ → [C₂H₃O₂]Ru(tmm)(CO)₂* + CO, where the inhibitor's group is in square brackets", "doubts": ["Its by-product was started where a simple model of dispersion holds it well, so it may bind more strongly elsewhere on the surface.", "Some of these results are doubtful; see the notes after them."], "r²SCAN+rVV10": {"reaction_energy_with_the_by_product_in_the_gas_eV": 1.53}, "notes_on_the_results": {"doubts": ["Its saddle wasn't followed down to the reactants and the products."]}}], "notes_on_the_results": {"doubts": ["The search moved inhibitors by up to 2.1 Å across the face, and the energies include that. No barrier to those moves was calculated, so the layer may block more than this shows."]}}, "TiO₂": {"cell": "1.46 nm², with 142 atoms in the slab and its layer, 1×1 k-points and a cutoff of 540 eV", "whole_molecule": {"held_by": "hydrogen bonding of its O to the face's H", "shortest_distances_Å": {"its O to the face's H": 2.05}, "height_of_its_Ru_above_the_undisturbed_layer's_highest_heavy_atom_Å": 1.1, "bader_charge_of_the_bound_molecule_e": 0.0, "binding_energy_eV": {"r²SCAN+rVV10": -0.79, "rev-vdW-DF2": -0.69, "optB88-vdW": -0.98, "HSE06-D3(BJ)": -0.92, "ωB97M-V": -0.83, "spread": "0.29 eV (37%)"}, "vibrations": "estimated", "desorption": {"log10_prefactor_per_second_at_250_C": 17.6, "log10_rate_constant_per_second": {"r²SCAN+rVV10": [9.4, 11.0, 12.0], "rev-vdW-DF2": [10.6, 12.0, 12.8], "optB88-vdW": [7.3, 9.2, 10.6], "HSE06-D3(BJ)": [7.9, 9.8, 11.0], "ωB97M-V": [9.0, 10.7, 11.8], "spread": [3.3, 2.8, 2.2]}}}, "fastest_reaction_by_r²SCAN+rVV10_at_250_C": {"equation": "O–H* + Ru(tmm)(CO)₃ → O–Ru(CO)₃(tmm·H)*", "doubts": ["Some of these results are doubtful; see the notes after them."], "sort": "addition of the face's O–H to its tmm ligand and its Ru", "lengths_at_its_top_Å": {"O–H, parting": 0.99, "H–C, forming": 1.88, "Ru–O, forming": 2.69}, "barrier_eV": {"r²SCAN+rVV10": 1.06, "rev-vdW-DF2": 1.04, "optB88-vdW": 1.05, "HSE06-D3(BJ)": 1.16, "ωB97M-V": 1.28, "spread": "0.24 eV (23%)"}, "top_eV": {"r²SCAN+rVV10": 0.27, "rev-vdW-DF2": 0.35, "optB88-vdW": 0.08, "HSE06-D3(BJ)": 0.24, "ωB97M-V": 0.46, "spread": "0.38 eV (141%)"}, "vibrations": "calculated and estimated", "log10_prefactor_per_second_at_250_C": 12.4, "notes_on_the_results": {"doubts": ["By r²SCAN+rVV10 at 250 °C its product mostly falls back, so its rate rests on the assumed further step, and would be higher if that is quicker."]}}, "log10_rate_of_the_fastest_reaction_per_site_per_second": {"r²SCAN+rVV10": [-4.9, -4.7, -5.9], "rev-vdW-DF2": [-5.8, -6.1, -7.2], "optB88-vdW": [-2.6, -2.9, -4.5], "HSE06-D3(BJ)": [-4.5, -4.2], "ωB97M-V": [-7.1, -6.0]}, "other_reactions": [{"equation": "[C₂H₃O₂]* + Ru(tmm)(CO)₃ → [C₂H₃O₂]Ru(tmm)(CO)₂* + CO, where the inhibitor's group is in square brackets", "doubts": ["Some of these results are doubtful; see the notes after them."], "r²SCAN+rVV10": {"reaction_energy_with_the_by_product_in_the_gas_eV": 1.02}, "notes_on_the_results": {"doubts": ["Its saddle wasn't followed down to the reactants and the products."]}}]}}, "comparison": {"about": "These are calculated steps on ideal slabs, and no forecast of whether or where a film grows, even where the methods agree. A rule that we built on such steps called 22 of 50 published cases of selective deposition rightly (44%), where always saying “no selectivity” gets 25. What follows comes from the same states as the rates above. The precursor's uptake is how often an empty site gains it for at least a second. Where the bound molecule stays that long, every collision is assumed to count, less any that a calculated saddle before that state turns back. Otherwise it's the collisions times the chance of its likeliest reaction that leaves its central atom there. It has a range where a product can fall back or carry that atom off, or where the whole molecule, if it ignored its neighbours, would fill most sites but leaves within a second, as the further step that uses that state up takes a second or no time. Where r²SCAN+rVV10 has a by-product leave within that second, its calculated exit is the further step, and gives no range. By our own criterion the inhibitor stays where a lone molecule takes the layer's form within 100 s at 100 Pa, and then can't return to the gas within a second. A form that loses an H to a metal, or an acidic one to a bare metallic nitride's N or a metal's adsorbed O (whose hop to the metal is assumed), stays instead unless it's over 0.2 eV uphill in free energy, with that H adsorbed or gone as H₂ at 0.1 Pa, and always where we lack the H's energy. The layer is then taken to be complete, unless heat removes one of its molecules, or takes one over the top of a scission on a metal (other than a β hydrogen's), within a second, which may only thin it, and the precursor then has no rate. Nor has it where a form that wouldn't last crosses such a top, or loses one of two fragments other than H, sooner than it returns to the gas. Otherwise, where no form stays the surface is taken to be clean, though a few molecules may still break there, and where only another form does, whose layer wasn't calculated, the precursor has no rate. A layer is full by our own cut-off on what a further molecule gains, and a missing molecule's site is as it was before the inhibitor came. Further bonds, cross-links and reactions of a molecule's leftover ligands are left out, and only a few sorts of loss were searched. A form that has given off a by-product is assumed not to return, though on a hydroxylated oxide it might, by taking a neighbouring OH's proton.", "the_inhibitor's_fate": {"Ru(0001)": {"note": "These leave out a possible way of decomposing, which wasn't searched.", "r²SCAN+rVV10": ["stays", "stays", "stays"], "rev-vdW-DF2": ["stays", "stays", "stays"], "optB88-vdW": ["stays", "stays", "stays"]}, "TiO₂": {"note": "These leave out its decomposition, which has no calculated rate.", "r²SCAN+rVV10": ["stays", "stays", "stays"], "rev-vdW-DF2": ["stays", "stays", "stays"], "optB88-vdW": ["stays", "stays", "stays"], "HSE06-D3(BJ)": ["stays", "stays", "stays"], "ωB97M-V": ["stays", "stays", "stays"]}}, "log10_of_the_precursor's_uptake_on_Ru(0001)_over_that_on_TiO₂": {"without the inhibitor": {"r²SCAN+rVV10": [9.1, 8.3, 7.8], "rev-vdW-DF2": [9.9, 8.9, 8.8], "optB88-vdW": [6.9, 6.5, 6.3], "spread": [3.0, 2.4, 2.5]}}, "at_250_C": {"the inhibitor": "By r²SCAN+rVV10, on Ru(0001) the inhibitor stays, and on TiO₂ it stays. On Ru(0001) the layer may decompose far sooner than calculated, by a scission that wasn't searched. On TiO₂ no rate is given for the layer's loss by heat. The film's own surface is like Ru(0001), so in this model further doses of the inhibitor would fare on the film as they do there.", "without the inhibitor": "By r²SCAN+rVV10, on Ru(0001) the precursor binds by 4.2 eV and stays, and is assumed to be taken up at every collision, which is an upper limit, as any barrier on its way in is left out. On Ru(0001) its bound state already has a bond far longer than in the gas, and so is partly reacted. On TiO₂ the precursor is taken up by reacting (O–H* + Ru(tmm)(CO)₃ → O–Ru(CO)₃(tmm·H)*), at about 10^-4 s⁻¹. Its calculated uptake is at least tenfold faster on Ru(0001) by all 3 methods."}}}